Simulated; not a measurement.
{"formula": "La3Ag9Ga2", "space_group": "Immm", "property": "optical response and colour of a metal", "method": {"name": "r²SCAN", "program": "dft", "known_error": "In our tests on 21 metals, its reflectance near 633 nm missed the measured one by 4 percentage points in the median, but by 19 to 28 in copper, TiN and AuAl₂, and in an earlier test by 38 in VN."}, "notes": ["The spectrum is that of independent particles, without local fields or spin–orbit coupling. The free electrons' damping isn't calculated, but taken as 0.1 eV. The transitions between bands are smeared by 0.1 eV, and their lifetimes, which would smooth peaks and dips, are left out.", "A reflectance is a flat surface's at normal incidence, and the colour is that of its mirror reflection in daylight. They and ε are means over polarisations. The film is free-standing and has that mean ε, and the sunlight is AM1.5G. The sphere is far smaller than the wavelength, and a value for a range is a mean over photon energy.", "r²SCAN puts the filled d bands of Ag too high, so any transitions from them begin too low, in a true metal by some tenths of an eV. r²SCAN misplaces the f levels of La, so the transitions from or to them are unreliable.", "The lowest plasmon is taken as the first energy at which ε₁ rises through zero with an ε₂ under 2, or under 5 if that zero is sharp. The strongest peak of energy loss can lie far higher. Over 8 eV ε₁ often grazes zero, so the plasmon can be many eV wide, and another zero could have counted. Its energy hasn't been tested against measurement."], "structure": {"cell": {"a": 4.692, "b": 9.941, "c": 13.073}, "sites": [["La", "2a", 0, 0, 0], ["La", "4i", 0, 0, 0.3093], ["Ag", "2d", 0.5, 0, 0.5], ["Ag", "8l", 0, 0.2777, 0.1242], ["Ag", "8l", 0, 0.3612, 0.332], ["Ga", "4h", 0, 0.2099, 0.5]], "relaxed_in": "r²SCAN", "starting_structure": "a guess, made by putting other elements into a known structure and scaling its cell"}, "values": {"unscreened_plasma_energy_of_free_electrons_eV": 3.17, "least_unscreened_plasma_energy_over_polarisations_eV": 2.48, "polarisation_of_plasmon_and_onset": "along a", "lowest_plasmon_eV": 10.18, "interband_onset_eV": null, "reflectance_percent": {"450 nm": 58, "550 nm": 64, "633 nm": 67, "650 nm": 67}, "permittivity_at_633_nm": {"ε1": -11, "ε2": 16}, "interband_ε2": {"0.5 eV": 87, "0.75 eV": 66, "1 eV": 49, "1.25 eV": 33, "1.5 eV": 24, "2 eV": 15, "3 eV": 6.5, "5 eV": 6.4}, "plasmonic_quality_−ε1/ε2_at_633_nm": 0.69, "colour_CIELAB": {"L*": 84, "a*": -1, "b*": 6, "C*": 6}, "sunlight_absorbed_by_an_opaque_piece_percent": 33, "daylight_through_a_10_nm_film_percent": 30, "width_of_hyperbolic_range_eV": 0.0, "absorption_of_a_small_sphere_in_water_um2_per_um3": {"400 to 700 nm": 26, "700 to 1350 nm": 4.4}, "mean_interband_ε2_from_800_to_2500_nm": 50}, "ground_state": {"method": "r²SCAN", "program": "dft", "energy_above_hull_meV_per_atom": 91, "magnetic_order": "none"}, "notes_on_the_results": {"notes": ["The free electrons' plasma energy is 3.17 eV (3.8 along a, 3.1 along b and 2.5 along c). The plasmon is given for light polarised along a, where the crystal conducts best. That polarisation's ε₁ first rises through zero at 4.65 eV, but with an ε₂ of 5.0 that is too damped to count as a plasmon. The lowest zero that is sharp, or has little loss, is the plasmon at 10.18 eV.", "For light polarised along a, the ε₂ of the transitions between bands is already over 1 at 0.3 eV, the lowest energy that is looked at, so no onset is given. A clear window, in which it stays under 1 just above the plasmon, is looked for only where the plasmon lies under 5 eV.", "At 633 nm, depending on the polarisation, it reflects 69% along a, 65% along b and 66% along c, a contrast of 4 points.", "The absorption of a small sphere of it in water has no strong, clear peak between 0.5 and 5 eV, but rises to 68 μm² per μm³ by 5 eV. The sphere's plasmon needs ε₁ near −3.5 and a small ε₂.", "From 4.10 eV to 4.97 eV, ε₁ is negative for one polarisation and positive for another, and that is the widest of several such stretches. But to count as hyperbolic it has to be larger in size than ε₂ in both, and no such range is 0.05 eV wide. Within that stretch it comes nearest at 4.80 eV, where ε is 0.55 + 5.5i along a, 0.37 + 5.9i along b and −0.69 + 6.4i along c."]}, "run_times": {"this_property": ["r²SCAN single point with independent-particle optics (14 atoms, 288 k-points, 144-point k-mesh for the optics, 240 bands, k·p interpolation between the k-points): 56 s on 16 vCPUs (AMD EPYC)."]}}